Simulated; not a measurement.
{"formula": "BaAu2SnSe4", "space_group": "I222", "property": "band gap under pressure", "method": {"name": "r²SCAN+rVV10, from cells of slightly less and more volume with the shape and atoms relaxed, at 0 K", "program": "dft", "known_error": "In our tests of r²SCAN on nine mostly stiff crystals without moments, the gap's dE/d ln V was on average 1.0 eV from the measured one and its dE/dP 7 meV per GPa, though a soft crystal's error per GPa can be many times that."}, "notes": ["The slopes leave out spin–orbit coupling, which can change them."], "caution": "The crystal's structure or ground state is in some doubt; see the notes after the results.", "values": {"gap_slope_with_pressure_meV_per_GPa": -144, "gap_slope_with_log_volume_eV": 4.51, "least_direct_gap_slope_with_log_volume_eV": 4.7, "hydrostatic_bulk_modulus_GPa": 31.3}, "structure": {"cell": {"a": 6.83, "b": 8.052, "c": 8.375}, "sites": [["Ba", "2a", 0, 0, 0], ["Au", "4j", 0, 0.5, 0.1757], ["Sn", "2c", 0, 0, 0.5], ["Se", "8k", 0.2136, 0.1829, 0.3209]], "relaxed_in": "r²SCAN+rVV10", "starting_structure": "a calculated one, made by putting other elements into a structure from the Materials Project or the Crystallography Open Database and relaxing it with the learned potential PET-OMat"}, "ground_state": {"method": "r²SCAN+rVV10", "program": "dft", "energy_above_hull_meV_per_atom": 22, "band_gap_eV": 0.81, "band_gap_with_spin_orbit_eV": 0.78, "magnetic_order": "none"}, "notes_on_the_results": {"notes": ["With 2% less and more volume (steps of 0.02 in ln V), and the shape and atoms relaxed, the pressure changes by +0.66 and −0.59 GPa, which is a bulk modulus of 31.3 GPa. Each 1% of volume changes a by 0.10%, b by 0.48% and c by 0.42%.", "The r²SCAN+rVV10 gap changes by −95 meV when squeezed and by +86 meV when stretched, so dE/d ln V is 4.51 eV and dE/dP is −144.3 meV per GPa.", "The least direct gap changes by −96 meV when squeezed and by +92 meV when stretched, so its dE/d ln V is 4.70 eV and its dE/dP is −150.3 meV per GPa.", "The remaining notes are on the crystal's structure and ground state.", "The crystal lies 22 meV per atom above another structure of this formula, one built by analogy with a form of BaAu₂SnS₄, in space group C222_1.", "At its size, the gap in r²SCAN+rVV10 is typically 20 to 40% too narrow, by our tests, and can be under half the real one."]}, "run_times": {"this_property": ["r²SCAN+rVV10 relaxation in a fixed cell, 6 runs (8 atoms, 192 k-points): from 10 s (1 step) to 21 s (4 steps) on 16 vCPUs (AMD EPYC), summing to 98 s.", "r²SCAN+rVV10 single point with band energies, 3 runs (8 atoms, bands at 37 k-points): from 29 s to 32 s (both of those: 108 k-points) on 4 vCPUs (Intel Xeon), summing to 91 s.", "Together these used 32 vCPU-minutes."]}}